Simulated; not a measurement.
{"formula": "CaHfBr6", "space_group": "P-31m", "property": "Bader charges", "method": {"name": "r²SCAN+rVV10, with Bader's analysis of the density", "program": "our DFT code", "known_error": "In our tests on over 100 crystals, our DFT code's and VASP's mean charges of an element differed by 0.01 e in the median, and by about 0.3 e at most, in perchlorates, where our DFT code's match a calculation with all the electrons."}, "notes": ["A Bader charge is not an oxidation state: in a salt it's usually smaller, and in an alloy it also counts how the atoms share the space.", "Our own script averages the atoms' charges, and gives any maximum of the density on a bond between two like atoms of a non-metal or metalloid to those atoms.", "The values leave out spin–orbit coupling.", "The remaining notes are on the crystal's structure and ground state.", "The gap of a halide in r²SCAN+rVV10 is typically 25 to 35% too narrow, by our tests."], "values": {"mean_charges_e": {"Ca": 1.56, "Hf": 2.32, "Br": -0.65}, "mean_basin_volumes_Å3": {"Ca": 14.0, "Hf": 12.4, "Br": 39.6}}, "structure": {"cell": {"a": 6.662, "c": 7.069}, "sites": [["Ca", "1a", 0, 0, 0], ["Hf", "1b", 0, 0, 0.5], ["Br", "6k", 0.3165, 0, 0.2803]], "relaxed_in": "r²SCAN+rVV10", "starting_structure": "a calculated one, made by putting other elements into a structure from the Materials Project or the Crystallography Open Database and relaxing it with the learned potential PET-OMat"}, "ground_state": {"method": "r²SCAN+rVV10", "program": "our DFT code", "energy_above_hull_meV_per_atom": 43, "magnetic_order": "none"}, "notes_on_the_results": {"notes": ["The basins leave out 3% of the cell, where the density is under 0.001 electrons per bohr³."]}, "run_times": {"this_property": ["Our DFT code, r²SCAN+rVV10 single point with Bader charges (8 atoms, 150 k-points): 20 s on 4 vCPUs (Intel Xeon)."]}}